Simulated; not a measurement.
{"formula": "Ca3NiMnO6", "space_group": "R-3c", "property": "Bader charges", "method": {"name": "r²SCAN+U (U = 2.4 eV on Ni and 1.7 eV on Mn), with Bader's analysis of the density", "program": "our DFT code", "known_error": "In our tests on over 100 crystals, our DFT code's and VASP's mean charges of an element differed by 0.01 e in the median, and by about 0.3 e at most, in perchlorates, where our DFT code's match a calculation with all the electrons."}, "notes": ["A Bader charge is not an oxidation state: in a salt it's usually smaller, and in an alloy it also counts how the atoms share the space.", "Our own script averages the atoms' charges, and gives any maximum of the density on a bond between two like atoms of a non-metal or metalloid to those atoms.", "The remaining notes are on the crystal's structure and ground state.", "In our tests on oxides, the gap in r²SCAN with a U missed measured ones by 0.5 eV on average, and was about as often too wide as too narrow.", "r²SCAN+U can choose the wrong magnetic order, or give one to a crystal that really has none."], "caution": "The crystal's structure or ground state is in some doubt; see the notes after the results.", "values": {"mean_charges_e": {"Ca": 1.58, "Ni": 1.23, "Mn": 1.94, "O": -1.32}, "mean_basin_volumes_Å3": {"Ca": 11.3, "Ni": 10.2, "Mn": 6.4, "O": 12.6}}, "structure": {"cell": {"a": 9.104, "c": 10.543}, "sites": [["Ca", "18e", 0.3619, 0, 0.25], ["Ni", "6a", 0, 0, 0.25], ["Mn", "6b", 0, 0, 0], ["O", "36f", 0.0302, 0.1799, 0.3916]], "relaxed_in": "r²SCAN+U (U = 2.4 eV on Ni and 1.7 eV on Mn)", "starting_structure": "a calculated one from the Materials Project"}, "ground_state": {"method": "r²SCAN+U", "program": "our DFT code", "energy_above_hull_meV_per_atom": 2, "magnetic_order": "ferrimagnetic", "kind_of_order_is_decided_in_this_method": false}, "notes_on_the_results": {"notes": ["The remaining notes are on the crystal's structure and ground state.", "The magnetic order is undecided, since the lowest states are too close to rank with confidence.", "The gap depends on the order: in r²SCAN+U and on the same k-points, another state, with opposed spins and no net moment, has a gap that is 0.09 eV wider."]}, "run_times": {"this_property": ["Our DFT code, r²SCAN+U single point with Bader charges (22 atoms, 160 k-points, spin-polarised): 16 s on 16 vCPUs (AMD EPYC)."]}}